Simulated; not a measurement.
{"property": "core-level binding energies and their shifts (XPS)", "surface": "fluorinated monoclinic HfO₂(001), with 7.6 bridging F per nm²", "species": "AcOH (acetic acid), adsorbed whole. 1 of its O is bonded to 1 Hf of the surface. It donates 1 hydrogen bond.", "structure_from": "r²SCAN+rVV10 in our DFT code relaxed it, after a search with a learned potential. It's the lowest structure found in which the adsorbate stays whole, and its reactions, which may lead lower, weren't searched for. In that functional it lies at -1.71 eV from the clean slab and the free adsorbate.", "series": ["Core levels after adsorption of AcOH on monoclinic HfO₂(001), changing how the surface is ended"], "slab": "The slab was cut from the bulk crystal, with 4 trilayers, of which the lowest is held. Water was split on it, at places that were sought with the learned potential PET-MAD and ranked in r²SCAN+rVV10, and each OH was then replaced by F. Its back has the same ending, which is held too. Here its cell has 16 F, 58 O, 32 Hf, 2 C and 4 H in all, on 1.06 nm², which makes 0.95 of the added species per nm². A form in which half of the F have changed places with O is lower by about 0.01 eV for each F. The clean face is metastable, as a rearranged form of a slab of 104 atoms lies about 0.2 eV lower in r²SCAN+rVV10.", "definition": "A binding energy is the energy that takes one electron out of that atom's core shell, with the other electrons relaxed and the nuclei held, as in the main line of an X-ray photoelectron spectrum (XPS). It counts from the clean face's vacuum level, with the substrate's own lines held where they are on the clean face, as spectra are aligned in practice. A measured spectrum counts from the sample's Fermi level, and so lies several eV lower, so it's the distances between the lines here, the substrate's included, that compare with one. A shift is this line less the other, so that a positive one is a higher binding energy. Its initial-state part is the change in the depth of the shell's Kohn–Sham level without a hole, and its final-state part is the rest, which is negative where the hole is better screened. Satellites, multiplets and vibrations are left out.", "method": "Plane-wave PAW DFT in VASP 6.6.1, in r²SCAN, HSE06 and PBEsol, all on that one structure, with a cutoff of 450 eV, real-space projectors, Gaussian smearing of 0.05 eV, the Γ point, and the Coulomb kernel cut off across the vacuum. The PAW files are F, O, Hf_sv_GW, C and H. Each energy is the difference of two self-consistent total energies, with and without the hole (ΔSCF). The hole is spherical and has no spin, and the rest of the core is frozen. The runs have no spin. The electron leaves the slab. Our own classical correction turns the thin slab, with a hole in every cell, into a thick solid with one hole. It treats the hole as a charge in a layered dielectric (after Komsa and Pasquarello, Phys. Rev. Lett. 110, 095505, 2013), whose permittivity is the slab's own answer to a field in r²SCAN. With a hole the bands' fillings are held, with few or no empty bands, so VASP's warnings of too few bands and of their order are expected. The energy is minimised until a step gains under 3 meV, or for at most 16 steps (twice, if those still gain over 30), in PBEsol from the ground state's orbitals, and then in each other functional from the last one's. That aims at the state which grows out of the ground state, though where the hole pulls an empty level down, electrons can drift into it. Charges are Bader's, from critic2, and count the hole's own. They're only a rough guide to a shift, since a hole makes its atom's basin swell, and the border between two atoms of one element moves easily. So a species' gain of Bader electrons overstates what the hole draws from the slab, most of all where its atom is bonded to the surface. A bond here is a distance within about 0.4 Å of the sum of two covalent radii.", "scale": "The calculation gives only differences, so each functional is made to match one measured line of each element, which no shift depends on: O 1s at 539.9 eV in H2O gas (as given by Ozaki et al., 2016); C 1s at 290.84 eV in CH4 gas (as given by Wang and Chong, 2025); Hf 4f7/2 at 14.2 eV from the Fermi level in hafnium (as given by the X-Ray Data Booklet), with HSE06 made to match r²SCAN on HfCl4 gas instead. ", "known_errors": "Our lab check was on OH, water and small molecules on oxides, half of them on TiO₂. r²SCAN missed 14 measured shifts between two lines of one element in one sample by 0.30 eV on average, or 11% of their mean size (HSE06 by 0.31 eV and PBEsol by 0.29 eV), and by 1.1 at most, and had the right sign in 14 of the 14 of 0.2 eV or more. It missed 4 distances between lines of unlike elements by 0.34 eV on average, or 0.16% (HSE06 by 0.26 eV and PBEsol by 0.53 eV), and by 0.5 at most. That met our own marks. It had no case like this one, with such a species on this sort of substrate, so these values' errors may be larger. A transition metal's own line in a compound is less sure: r²SCAN missed 6 measured shifts of Ti, Cr, Fe and Co between gases by 0.45 eV on average, or 18% (HSE06 by 0.30 eV). The scale of Hf is set in a metallic crystal, and carries over to other materials less well. On such scales r²SCAN's binding energies of gases were off from measurements by -0.1 to +0.1 eV for Sn, -1.2 to -0.3 eV for Ti, -1.1 to -0.3 eV for Cr, +0.3 to +0.4 eV for Fe and +0.2 to +0.9 eV for Co (at most 0.3%), and no other element was tested. A distance between such a line and another element's has that error too, and shifts between like compounds should be surer. On the molecules by which we chose the PAW files, r²SCAN's shifts differed on average from those of all-electron PySCF, whose whole core relaxes, by 0.03 eV for O (2%; 8 molecules; 0.05 eV in the final-state part alone), 0.05 eV for C (1%; 10 molecules; 0.03 eV in the final-state part alone) and 0.04 eV for Hf (2%; 3 molecules; 0.25 eV in the final-state part alone). In tests on a few insulators and semiconductors, a line moved by 0.03 eV on average and 0.16 at most with the holes twice as far apart, at the same coverage (21 holes, in PBEsol); by 0.03 eV on average and 0.10 at most with a thicker slab (9 holes, in PBEsol); by 0.01 eV on average and 0.08 at most with a finer k-mesh (15 holes, in PBEsol); by 0.03 eV on average and 0.13 at most with a cutoff of 600 eV and exact projectors (9 holes, in r²SCAN). Between our thin slabs of one compound, the distance of the substrate's own lines from each other varies by up to about 0.4 eV (0.7 in SrTiO₃). No shift of a surface species from a free molecule was checked against measurements, and such a one also has the error of the face's vacuum level. The lines are for this coverage, and include the field of the species in the other cells. In three PBEsol tests outside metals, a quarter of the coverage moved a line by 0.14 to 0.37 eV, or 14 to 27% of the species' change to the vacuum level. A line also depends on its structure: bonds 0.02 Å shorter moved one molecule's Hf 4f by 0.22 eV.", "substrate": {"about": "Its own lines are of a hole on one atom near the clean slab's middle, which is only 5 Å under its outermost atoms, moved by their initial-state shifts to the mean of that element's atoms there.", "binding_energy_eV": {"Hf 4f7/2": {"r²SCAN": 22.56, "HSE06": 22.59, "PBEsol": 22.15}, "O 1s": {"r²SCAN": 536.44, "HSE06": 536.48, "PBEsol": 536.52}}, "standard_deviation_of_those_atoms'_levels_in_r²SCAN_eV": {"Hf": 0.04, "O": 0.17}, "electronic_permittivity_in_the_slab's_middle_in_r²SCAN": 4.3, "change_of_the_vacuum_level_from_the_clean_face's_in_r²SCAN_eV": -0.83}, "lines": [{"line": "O 1s", "atom": "O1", "which_is": "O in AcOH, bonded to C, and to Hf of the surface", "atoms_like_it_with_itself": 1, "bond_lengths_ang": {"C": [1.25], "surface Hf": [2.18]}, "height_over_the_clean_face's_outermost_heavy_atom_ang": 0.9, "binding_energy_eV": {"r²SCAN": 538.41, "HSE06": 538.43, "PBEsol": 538.41}, "shifts": [{"from": "the substrate's own line", "eV": {"r²SCAN": 1.97, "HSE06": 1.95, "PBEsol": 1.89}, "initial-state_part_in_r²SCAN_eV": 0.62, "final-state_part_in_r²SCAN_eV": 1.35}, {"from": "free AcOH's O bonded to C", "eV": {"r²SCAN": 0.22, "HSE06": 0.24, "PBEsol": 0.15}, "initial-state_part_in_r²SCAN_eV": 1.77, "final-state_part_in_r²SCAN_eV": -1.55}], "in_r²SCAN": {"bader_charge_without_and_with_the_hole_e": [-1.25, -0.72], "species'_gain_of_bader_electrons_with_the_hole": 0.16, "correction_for_the_hole's_images_already_included_eV": 3.37}}, {"line": "C 1s", "atom": "C2", "which_is": "C in AcOH, bonded to 2 O and C", "atoms_like_it_with_itself": 1, "bond_lengths_ang": {"O": [1.25, 1.29], "C": [1.49]}, "height_over_the_clean_face's_outermost_heavy_atom_ang": 1.9, "doubt": "Its energy was slow to settle, probably as electrons drifted into a level that the hole pulls down. So every functional's value may include some or all of that transfer, and a measured line may be split, or lie higher. ", "binding_energy_eV": {"r²SCAN": 295.27, "HSE06": 295.6, "PBEsol": 295.07}, "shifts": [{"from": "free AcOH's C bonded to 2 O and C", "eV": {"r²SCAN": 0.01, "HSE06": 0.13, "PBEsol": -0.1}, "initial-state_part_in_r²SCAN_eV": 1.62, "final-state_part_in_r²SCAN_eV": -1.61}], "in_r²SCAN": {"bader_charge_without_and_with_the_hole_e": [1.59, 0.46], "species'_gain_of_bader_electrons_with_the_hole": 0.21, "correction_for_the_hole's_images_already_included_eV": 3.41}}, {"line": "O 1s", "atom": "O3", "which_is": "O in AcOH, bonded to H and C", "atoms_like_it_with_itself": 1, "bond_lengths_ang": {"H": [1.05], "C": [1.29]}, "hydrogen_bonds": ["donated to O, 1.45 Å from the H"], "height_over_the_clean_face's_outermost_heavy_atom_ang": 2.1, "binding_energy_eV": {"r²SCAN": 539.28, "HSE06": 539.31, "PBEsol": 539.22}, "shifts": [{"from": "the substrate's own line", "eV": {"r²SCAN": 2.84, "HSE06": 2.83, "PBEsol": 2.7}, "initial-state_part_in_r²SCAN_eV": 1.27, "final-state_part_in_r²SCAN_eV": 1.57}, {"from": "free AcOH's O bonded to H and C", "eV": {"r²SCAN": -0.86, "HSE06": -0.84, "PBEsol": -0.92}, "initial-state_part_in_r²SCAN_eV": 0.82, "final-state_part_in_r²SCAN_eV": -1.68}], "in_r²SCAN": {"bader_charge_without_and_with_the_hole_e": [-1.22, -0.7], "species'_gain_of_bader_electrons_with_the_hole": 0.16, "correction_for_the_hole's_images_already_included_eV": 3.43}}, {"line": "C 1s", "atom": "C4", "which_is": "C in AcOH, bonded to 3 H and C", "atoms_like_it_with_itself": 1, "bond_lengths_ang": {"H": [1.09, 1.09, 1.09], "C": [1.49]}, "height_over_the_clean_face's_outermost_heavy_atom_ang": 3.1, "binding_energy_eV": {"r²SCAN": 291.54, "HSE06": 291.61, "PBEsol": 291.46}, "shifts": [{"from": "free AcOH's C bonded to 3 H and C", "eV": {"r²SCAN": -0.03, "HSE06": 0.01, "PBEsol": -0.1}, "initial-state_part_in_r²SCAN_eV": 0.96, "final-state_part_in_r²SCAN_eV": -0.99}], "in_r²SCAN": {"bader_charge_without_and_with_the_hole_e": [0.04, -1.13], "species'_gain_of_bader_electrons_with_the_hole": 0.11, "correction_for_the_hole's_images_already_included_eV": 3.67}}, {"line": "Hf 4f7/2", "atom": "Hf5", "which_is": "surface Hf bonded to 4 O and 2 F, and to O of the species", "atoms_like_it_with_itself": 1, "bond_lengths_ang": {"O": [1.99, 2.04, 2.16, 2.25], "F": [2.1, 2.14], "species O": [2.18]}, "height_over_the_clean_face's_outermost_heavy_atom_ang": -1.0, "binding_energy_eV": {"r²SCAN": 22.85, "HSE06": 22.9, "PBEsol": 22.42}, "shifts": [{"from": "the substrate's own line", "eV": {"r²SCAN": 0.29, "HSE06": 0.31, "PBEsol": 0.28}, "initial-state_part_in_r²SCAN_eV": 0.0, "final-state_part_in_r²SCAN_eV": 0.29}], "in_r²SCAN": {"bader_charge_without_and_with_the_hole_e": [2.7, 2.87], "correction_for_the_hole's_images_already_included_eV": 2.97}}], "agreement_of_the_functionals": {"shifts_whose_sign_they_agree_on": 5, "shifts_whose_sign_they_disagree_on": 0, "other_shifts_within_0.1_eV_of_zero_in_one_or_more": 2, "their_mean_span": "0.11 eV, or 12% of the shifts' mean size"}, "clean_face's_top_atoms'_binding_energies_in_r²SCAN_eV": ["Hf bonded to 4 O and 2 F, 1.1 Å deep: 22.73", "O bonded to 2 Hf, 0.2 Å deep: 535.68", "Hf bonded to 5 O and 2 F, 1.4 Å deep: 22.87", "O bonded to 3 Hf, 1.7 Å deep: 536.38", "O bonded to 4 Hf, 2.5 Å deep: 536.84"], "structure": {"about": "In Å, with z along the outward normal. The atoms with lines are numbered, and the rest of the species and the slab's nearest atoms follow.", "cell_ang": [[10.179, 0.0, 0.0], [0.0, 10.368, 0.0], [0.0, 0.0, 25.0]], "atoms": ["O1 0.00 0.00 0.00", "C2 -0.37 0.58 1.05", "O3 -1.56 1.05 1.20", "C4 0.59 0.73 2.17", "Hf5 -0.95 -0.48 -1.90", "H 1.52 1.14 1.78", "H 0.83 -0.26 2.56", "H 0.18 1.36 2.96", "H -2.05 0.91 0.29", "O -2.40 0.64 -1.09", "O 0.35 0.90 -2.65", "F -2.00 -1.97 -0.85", "F 0.67 -1.84 -1.63", "O -1.51 -2.00 -3.32", "O -2.00 0.54 -3.62", "F -1.96 3.18 -0.93", "Hf -3.07 2.03 -2.34", "O 2.90 0.68 -1.11", "Hf -3.01 -3.17 -2.27", "Hf -0.41 1.62 -4.56", "Hf -2.63 -0.99 -4.97"]}, "run_times": ["the ground state of a slab in VASP, in PBEsol and then r²SCAN and then HSE06, with its answer to a field (112 atoms): 2,363 s on 16 vCPUs (AMD EPYC).", "a core hole of a slab in VASP, in PBEsol and then r²SCAN and then HSE06, 5 runs (112 atoms): 1,436 to 2,219 s each on 16 vCPUs (AMD EPYC, Intel Xeon)."]}